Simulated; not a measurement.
{"formula": "SrSn4Se6", "space_group": "P1", "property": "effective masses", "method": {"name": "r²SCAN+rVV10 without spin–orbit coupling or phonons, as the bare bands' conductivity masses, averaged over each edge's carriers at 300 K", "program": "The DFT code and BoltzTraP2 26.3.1", "known_error": "In our tests against HSE06 with spin–orbit coupling, r²SCAN's mean masses were 8% off for the electrons of 12 semiconductors and 13% off for the holes of nine, which were mostly too light."}, "notes": ["A carrier's mass is the harmonic mean over directions.", "The distance to the next band is the least at one k-point, among the states within 0.1 eV of the edge.", "Spin–orbit coupling on its heavy atoms can change the masses markedly.", "Coordinates of k are in the reciprocal axes of the conventional cell."], "caution": "The crystal's structure or ground state is in some doubt; see the notes after the results.", "values": {"electron_mass_mₑ": 0.39, "electron_masses_by_direction_mₑ": {"at 19° from the normal to the ab plane": 0.23, "at 25° from b": 0.35, "at 8° from a": 2.5}, "electron_density_of_states_mass_mₑ": 0.57, "effective_density_of_conduction_states_at_300_K_per_cm3": 1.1e+19, "conduction_bottom_at": "zone-boundary point k = (0, 0.5, 0.5)", "distance_to_the_next_conduction_band_eV": 0.72, "hole_mass_mₑ": 0.48, "hole_masses_by_direction_mₑ": {"at 17° from [110]": 0.3, "at 6° from [1−10]": 0.43, "at 16° from the normal to the ab plane": 1.6}, "hole_density_of_states_mass_mₑ": 0.55, "effective_density_of_valence_states_at_300_K_per_cm3": 1e+19, "valence_top_at": "zone-boundary point k = (0.5, 0.5, 0)", "distance_to_the_next_valence_band_eV": 0.25}, "structure": {"cell": {"a": 6.179, "b": 6.301, "c": 9.284, "alpha": 73.21, "beta": 72.16, "gamma": 77.13}, "sites": [["Sr", "1a", 0, 0, 0], ["Sn", "1a", 0.3205, 0.7308, 0.3379], ["Sn", "1a", 0.4129, 0.2918, 0.6965], ["Sn", "1a", 0.8145, 0.6858, 0.7614], ["Sn", "1a", 0.9607, 0.3445, 0.3139], ["Se", "1a", 0.046, 0.496, 0.9907], ["Se", "1a", 0.2864, 0.7515, 0.6184], ["Se", "1a", 0.4747, 0.9706, 0.0785], ["Se", "1a", 0.5002, 0.3148, 0.3724], ["Se", "1a", 0.8498, 0.2819, 0.6992], ["Se", "1a", 0.8911, 0.7723, 0.3525]], "relaxed_in": "r²SCAN+rVV10", "starting_structure": "a calculated one from the Alexandria database"}, "ground_state": {"method": "r²SCAN+rVV10", "program": "dft", "energy_above_hull_meV_per_atom": 90, "magnetic_order": "none"}, "notes_on_the_results": {"notes": ["The remaining notes are on the crystal's structure and ground state.", "At its size, the gap in r²SCAN+rVV10 is typically 20 to 40% too narrow, by our tests, and can be under half the real one."]}, "run_times": {"this_property": ["r²SCAN+rVV10 single point with band energies, 5 runs (11 atoms, 40 k-points): from 19 s (bands at 99 k-points) to 43 s (bands at 264 k-points) on 16 vCPUs (AMD EPYC), summing to 2.8 min.", "BoltzTraP2, band interpolation and Boltzmann transport (11 atoms, 4 bands, 601 irreducible k-points): 7 s on 4 vCPUs (AMD EPYC).", "Together these used 45 vCPU-minutes."]}}